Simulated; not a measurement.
{"material": "amorphous C₅₂Si₂₅H₂₃ at 2.574 g/cm³", "nominal_atomic_percent": {"C": 52.0, "H": 23.0, "Si": 25.0}, "how_its_cells_were_made": "Learned potentials (NEPs) cooled 6 melts of about 122 atoms (starting temperature 3900 to 4000 K) at 8.5 to 35 K/ps, at the stated density. Of several coolings of each, the amorphous one of lowest energy was annealed by the learned potential PET-MAD. The amorphous ones were 5 from NEP89 and 1 from the NEP fitted to PBEsol. VASP, in r²SCAN+rVV10 without spin, then relaxed each glass's atoms at 0 K. Springs hindered gas molecules from forming while it was hot. The density is an input. So fast a quench leaves far more dangling bonds than a real film has, and the composition may really crystallise or unmix.", "cell": "Number 6 of 6. One cell's values scatter about the glass's.", "atoms_in_the_cell": {"C": 63, "H": 28, "Si": 30}, "structure": {"method": "A learned potential's quench, last relaxed in r²SCAN+rVV10 by our DFT code.", "cubic_cell_side_angstrom": 10.164, "positions_angstrom": {"C": [[9.37, 6.34, 1.81], [4.26, 3.82, 5.16], [10.08, 0.0, 5.45], [7.66, 1.62, 0.56], [4.46, 3.72, 7.57], [5.36, 8.3, 3.71], [8.49, 5.37, 2.33], [0.51, 3.74, 5.52], [8.16, 3.05, 0.17], [2.56, 8.98, 4.89], [10.16, 1.81, 9.21], [4.62, 0.33, 7.95], [3.83, 3.79, 8.82], [9.75, 3.66, 6.64], [2.61, 4.48, 8.92], [6.2, 1.63, 0.49], [8.58, 2.68, 4.41], [7.48, 0.28, 3.71], [4.89, 3.89, 2.25], [2.83, 4.28, 1.13], [7.99, 1.04, 6.89], [0.8, 5.89, 7.96], [4.9, 7.27, 6.47], [2.62, 8.98, 7.91], [7.32, 8.39, 9.18], [6.06, 6.26, 8.88], [1.84, 1.85, 3.98], [7.98, 9.74, 7.29], [6.46, 3.66, 6.21], [6.79, 9.1, 6.41], [1.97, 5.04, 7.78], [1.16, 9.39, 8.37], [2.39, 4.6, 2.49], [8.38, 7.73, 4.14], [6.46, 3.04, 8.64], [1.71, 4.49, 5.35], [6.89, 5.95, 10.1], [5.65, 3.66, 5.06], [2.05, 4.57, 0.02], [6.5, 7.56, 8.3], [3.37, 0.09, 7.57], [0.62, 4.97, 0.11], [4.13, 3.75, 1.03], [3.29, 9.96, 2.15], [5.84, 3.45, 7.48], [3.91, 7.52, 0.82], [4.65, 0.82, 4.6], [4.23, 0.35, 1.17], [6.1, 7.95, 7.07], [3.75, 4.08, 6.45], [0.94, 4.87, 2.53], [5.69, 2.54, 9.74], [2.46, 1.11, 6.94], [7.96, 9.5, 8.75], [0.5, 5.79, 1.4], [5.43, 0.9, 1.48], [2.48, 4.67, 6.56], [8.0, 2.99, 3.04], [0.16, 5.78, 9.14], [0.07, 3.64, 2.37], [8.83, 4.06, 2.49], [4.49, 3.27, 9.94], [7.88, 3.28, 8.85]], "H": [[9.38, 6.28, 9.28], [7.48, 5.66, 2.62], [9.95, 4.38, 7.41], [4.65, 6.39, 7.07], [1.24, 6.58, 1.27], [3.72, 6.49, 0.51], [3.0, 2.04, 6.77], [3.98, 1.66, 4.65], [2.11, 2.03, 1.26], [6.06, 9.91, 6.42], [3.92, 0.37, 0.13], [3.13, 8.46, 8.72], [7.84, 5.51, 9.81], [5.09, 1.27, 7.71], [7.54, 3.74, 0.72], [6.39, 5.23, 0.58], [6.99, 1.44, 7.06], [2.3, 6.79, 6.26], [4.99, 6.24, 9.12], [3.48, 6.52, 4.35], [5.14, 0.72, 5.55], [9.88, 7.75, 10.12], [4.2, 8.1, 10.1], [2.9, 5.54, 2.78], [8.08, 4.33, 8.59], [2.55, 1.32, 9.59], [6.19, 5.49, 8.12], [5.19, 9.77, 8.52]], "Si": [[3.08, 8.0, 6.38], [9.07, 2.33, 7.78], [5.4, 7.61, 1.96], [8.9, 0.51, 9.88], [0.22, 2.75, 4.01], [10.08, 10.01, 1.8], [8.77, 6.09, 4.98], [2.85, 3.58, 4.02], [1.52, 1.06, 8.58], [5.88, 1.06, 3.3], [9.99, 8.46, 4.73], [0.77, 8.76, 10.08], [1.7, 0.5, 5.31], [8.89, 8.01, 2.31], [6.19, 3.23, 3.31], [1.91, 1.03, 2.32], [0.74, 5.73, 4.21], [7.28, 7.63, 0.69], [6.99, 8.84, 4.47], [4.94, 6.74, 4.67], [8.26, 1.25, 2.29], [8.17, 3.97, 5.65], [9.95, 6.94, 6.75], [9.83, 9.17, 7.1], [2.46, 8.4, 1.53], [1.68, 7.8, 3.68], [9.99, 3.23, 0.42], [8.5, 1.01, 5.11], [5.39, 5.49, 2.82], [3.95, 9.49, 3.86]]}}, "density": {"method": "It's an input.", "g_per_cm3": 2.57}, "pressure": {"method": "The static pressure at that density, in r²SCAN+rVV10 by our DFT code.", "known_error": "It was within 1.5 GPa of VASP's in 19 films. It depends on the quench, and isn't a prediction of a deposited film's stress.", "caution": "Some of these results are doubtful; see the notes after them.", "gpa": 11.6, "notes_on_the_results": {"caution": ["At this density the quenched network is strongly compressed, so the values below aren't those of a film that is free of stress."]}}, "thermal_conductivity": {"method": "Calculated by the harmonic theory of Allen and Feldman, in r²SCAN+rVV10 without spin, by our plane-wave PAW DFT code. That relaxed the cell's atoms again at its volume, to 0.003 eV/Å, and found its force constants by perturbation theory, at 500 eV and the k-point (¼, ¼, ¼). They were interpolated to 4×4×4 wavevectors. The long-ranged forces of the Born charges are left out in this cell, where the filled and empty levels at that k-point, which may be a defect's, lie within 0.5 eV, and the levels there are smeared by 0.05 eV. A mode's diffusivity sums its couplings to the others by the heat flux, and we gave that sum's delta function a Gaussian's standard deviation of 2 meV, which is four spacings of the lower half of the modes. The modes have Bose–Einstein statistics, and the structure is frozen at every temperature. Anharmonicity, the long free paths of sound waves, any electrons' heat and a film's interfaces are left out.", "known_error": "It failed its check, and can read far too low. For 17 films of silicon nitride, silicon and carbon at room temperature, it gave a median 0.7 of the measured value, and 0.4 to 1.0 for eight in ten. It told them apart no better than one constant does. Hydrogenated silicon came out at a third of the measured value, and a bulk diamond-like carbon at under a tenth. Three carbon films read 0.8 to 1.5 at room temperature, and 0.4 to 0.9 at 100 K.", "cautions": ["Some of these results are doubtful; see the notes after them."], "at_300_k_w_per_m_k": 1.06, "along_x_y_and_z_at_300_k_w_per_m_k": [1.1, 0.745, 1.35], "by_temperature_w_per_m_k": {"100 K": 0.433, "150 K": 0.675, "200 K": 0.849, "250 K": 0.973, "300 K": 1.06, "400 K": 1.18, "500 K": 1.24, "600 K": 1.28}, "notes_on_the_results": {"cautions": ["In this cell, halving or doubling the Gaussian changes the value at 100 K by 14%."]}}, "run_times": ["r²SCAN+rVV10 relaxation, perturbation theory and Allen–Feldman sums in our DFT code (121 atoms): 626 s on 16 vCPUs (AMD EPYC)."]}